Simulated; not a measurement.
{"material": "amorphous Zn₄₆Mg₂₈Hf₂₁In₅ oxide", "nominal_atomic_percent": {"Hf": 9.4, "In": 2.24, "Mg": 12.53, "O": 55.26, "Zn": 20.58}, "how_its_cells_were_made": "The learned potential PET-MAD-S 1.6 cooled 6 melts of about 100 atoms (starting temperature 3500 to 4300 K) at 78 to 95 K/ps, with its pressure corrected to DFT's, to 45% of their starting temperature, and then to 300 K in a few ps. VASP, in r²SCAN+rVV10 without spin, then relaxed each glass's atoms and volume at 0 K. Springs kept the hot anions from pairing. So fast a quench leaves more disorder than a real glass has, and the composition may really crystallise or unmix.", "cell": "Number 1 of 6. One cell's values scatter about the glass's.", "atoms_in_the_cell": {"Hf": 10, "In": 2, "Mg": 13, "O": 57, "Zn": 21}, "structure": {"method": "A learned potential's quench, last relaxed in r²SCAN+rVV10 by our DFT code.", "cubic_cell_side_angstrom": 10.658, "positions_angstrom": {"Hf": [[8.74, 0.95, 4.33], [6.06, 9.6, 5.34], [3.71, 7.27, 5.22], [1.74, 2.84, 10.18], [4.03, 7.58, 8.58], [9.26, 0.16, 10.04], [0.77, 6.99, 3.7], [2.36, 4.9, 1.94], [8.59, 6.06, 1.69], [7.5, 2.43, 7.01]], "In": [[1.82, 4.66, 7.38], [9.3, 5.25, 6.92]], "Mg": [[3.93, 9.92, 2.99], [3.79, 4.39, 4.49], [1.32, 10.16, 8.77], [9.41, 10.18, 7.1], [6.38, 6.78, 3.87], [0.84, 0.47, 1.43], [6.62, 7.27, 7.38], [8.71, 9.38, 2.46], [0.39, 1.95, 6.98], [7.56, 3.82, 4.16], [0.58, 8.14, 0.91], [7.2, 5.21, 9.37], [7.5, 8.09, 10.14]], "O": [[7.12, 5.11, 2.85], [0.25, 8.89, 7.66], [0.24, 3.97, 6.09], [5.62, 2.66, 7.7], [1.16, 1.07, 5.26], [3.46, 3.76, 6.27], [3.36, 3.58, 0.75], [1.95, 8.33, 4.88], [2.47, 1.08, 0.26], [7.87, 9.73, 0.7], [0.26, 5.97, 8.21], [10.44, 1.89, 0.31], [2.78, 6.63, 7.07], [8.23, 6.63, 8.27], [7.55, 4.36, 6.0], [3.81, 2.79, 3.47], [4.36, 9.13, 1.2], [3.05, 3.66, 8.85], [2.11, 0.05, 2.88], [7.28, 10.25, 3.84], [4.89, 8.3, 3.92], [1.2, 3.31, 2.74], [9.15, 2.9, 3.56], [8.07, 7.57, 3.0], [8.31, 3.88, 8.28], [2.41, 0.94, 7.73], [6.92, 2.1, 4.88], [3.62, 6.45, 10.16], [5.06, 5.75, 5.09], [7.9, 1.52, 9.22], [9.17, 1.55, 6.27], [9.05, 4.38, 0.48], [6.88, 0.08, 6.79], [5.4, 0.45, 9.96], [0.31, 9.82, 0.02], [9.69, 7.18, 0.17], [1.85, 6.93, 1.81], [10.6, 8.53, 2.76], [4.73, 8.34, 6.61], [7.12, 7.84, 5.59], [0.54, 3.2, 8.6], [5.89, 8.36, 8.99], [8.46, 9.39, 8.8], [10.25, 6.75, 5.45], [6.02, 3.94, 10.42], [9.8, 0.43, 2.69], [5.17, 0.79, 2.28], [9.59, 9.81, 5.15], [10.37, 0.64, 8.45], [7.04, 6.42, 0.39], [4.36, 0.08, 4.95], [2.89, 9.05, 9.13], [10.25, 5.54, 2.91], [4.29, 5.66, 2.24], [2.34, 5.69, 4.12], [5.5, 5.8, 8.19], [1.15, 4.6, 0.34]], "Zn": [[2.8, 0.3, 5.99], [5.32, 4.57, 6.75], [10.45, 5.48, 10.04], [3.94, 1.98, 1.54], [0.05, 3.99, 4.22], [0.67, 10.05, 4.11], [5.28, 1.65, 4.05], [3.66, 10.27, 10.39], [9.4, 3.0, 9.57], [1.03, 7.54, 6.68], [6.11, 2.2, 9.76], [3.87, 7.32, 1.24], [9.94, 3.11, 1.79], [8.87, 8.02, 4.84], [6.44, 10.2, 8.57], [4.36, 4.72, 9.76], [3.75, 2.27, 7.59], [2.09, 1.86, 3.75], [5.84, 5.0, 1.36], [6.07, 10.27, 1.07], [9.78, 7.75, 8.72]]}}, "density": {"method": "The volume that VASP's r²SCAN+rVV10 gave after the learned potential's quench.", "known_error": "It was 4% from the measured density (root mean square) in 45 oxide glasses and dense films.", "g_per_cm3": 6.33}, "thermal_conductivity": {"method": "Calculated by the harmonic theory of Allen and Feldman, in r²SCAN+rVV10 without spin, by our plane-wave PAW DFT code. That relaxed the cell's atoms again at its volume, to 0.003 eV/Å, and found its force constants by perturbation theory, at 500 eV and Γ. They were interpolated to 4×4×4 wavevectors, with the long-ranged forces of the Born charges. A mode's diffusivity sums its couplings to the others by the heat flux, and we gave that sum's delta function a Gaussian's standard deviation of 1.1 meV, which is four spacings of the lower half of the modes. The modes have Bose–Einstein statistics, and the structure is frozen at every temperature. Anharmonicity, the long free paths of sound waves, any electrons' heat and a film's interfaces are left out.", "known_error": "It usually reads low, and it failed its check on films. For about 55 bulk oxide glasses at room temperature, it gave a median 0.8 of the measured value, and 0.65 to 1.1 for eight in ten. About a quarter of those were measured as diffusivities, which we multiplied by our own heat capacities. For 19 oxide and nitride films the median was 0.8 too, but that range was 0.5 to 1.6, and it predicted the changes between one laboratory's films no better than assuming none. In–Zn and In–Ga–Zn oxides read 0.45 to 0.75, and no oxide of Hf or Zr could be checked. Other temperatures are nearly unchecked, and the cold values can be much lower still, as Si₃N₄'s was at 100 K.", "at_300_k_w_per_m_k": 0.833, "along_x_y_and_z_at_300_k_w_per_m_k": [0.827, 0.858, 0.814], "by_temperature_w_per_m_k": {"100 K": 0.419, "150 K": 0.58, "200 K": 0.696, "250 K": 0.777, "300 K": 0.833, "400 K": 0.9, "500 K": 0.937, "600 K": 0.958}}, "dielectric_response": {"method": "Perturbation theory in r²SCAN+rVV10 by our DFT code, on a shifted 2×2×2 mesh, with the ions' part from the harmonic modes at Γ. One soft mode can dominate that part in a cell.", "known_error": "These weren't themselves checked against measurements. In 356 oxide cells both constants were a median 2% above those of a method in VASP, whose static constant erred by about 25% against measured oxides. That one was 1.6 to 1.8 times too high for five of nine films with much La or Zr, and only 0.4 to 0.6 of the four highest measured constants, those of Nb₂O₅, SrTa₂O₆, LaLuO₃ and a bismuth borate.", "electronic_dielectric_constant": 3.9, "static_dielectric_constant": 15.3, "mean_born_charges_e": {"Hf": 4.76, "In": 3.25, "Mg": 2.08, "O": -2.19, "Zn": 2.08}}, "run_times": ["r²SCAN+rVV10 relaxation, perturbation theory with a field and Allen–Feldman sums in our DFT code (103 atoms): 723 s on 16 vCPUs (AMD EPYC)."]}